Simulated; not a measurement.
{"formula": "Ge3N4", "space_group": "P31c", "property": "point defect", "of": {"defect": "N on Ge's site", "site": ["Ge", "6c", 0.0823, 0.5115, 0]}, "method": {"name": "DD-RSH-CAM supercell at one k-point, with the atoms held where r²SCAN left them after a search in PBEsol, and corrected for its size", "program": "VASP 6.6.1, with our DFT code for the band gap and the permittivities, and pydefect 0.10.1 for the correction", "known_error": "This sort of defect wasn't checked systematically, but donors' levels deeper than 0.1 eV were 0.4 eV from measured ones on average, and anion vacancies' 0.2 eV."}, "notes": ["Charges from +1 to −1 were calculated, in a supercell of 84 atoms whose images lie 10.1 Å apart. There, at one mean-value k-point, away from Γ, VASP relaxed twelve defect structures with PBEsol, and then, with r²SCAN, the best at each charge that the defect held. A relaxation stops, often at its first step in the second functional, once it is predicted to gain under 4 meV more in the first or 8 meV in the second, and that gain is counted. One that runs out of steps may have up to 50 meV left. The size correction (after Kumagai and Oba) uses a static permittivity of 9.1 to 9.2 by axis. Of two sites it is on the one that is lowest at a charge of +1, by 0.17 eV in PBEsol. Its other charges were started only there, and on another site its levels may differ.", "Only the nearest neighbours are listed, so longer bonds may be left out.", "The remaining notes are on the crystal's structure and ground state.", "The gap in r²SCAN is typically 20 to 30% too narrow, by our tests."], "caution": "Some of these results are doubtful; see the notes after them.", "values": {"host_band_gap_eV": 4.52, "stable_charges": [1, 0, -1], "further_charges_may_be_stable": true, "transition_levels": [{"charges": "+1/0", "above_valence_band_eV": 1.01, "below_conduction_band_eV": 3.51}, {"charges": "0/-1", "above_valence_band_eV": 3.27, "below_conduction_band_eV": 1.26}]}, "structure": {"cell": {"a": 8.215, "c": 5.94}, "sites": [["Ge", "6c", 0.0823, 0.5115, 0], ["Ge", "6c", 0.0859, 0.8326, 0.2963], ["N", "2a", 0, 0, 0.2972], ["N", "2b", "1/3", "2/3", 0.9391], ["N", "6c", 0.0032, 0.6835, 0.0428], ["N", "6c", 0.0447, 0.3884, 0.2722]], "relaxed_in": "r²SCAN", "starting_structure": "a calculated one from the Materials Project"}, "ground_state": {"method": "r²SCAN", "program": "our DFT code", "energy_above_hull_meV_per_atom": 0, "magnetic_order": "none"}, "notes_on_the_results": {"notes": ["VASP then ran DD-RSH-CAM on three of the defect's structures and on the perfect cell, with the atoms held. Those are the states that were stable in r²SCAN or might become so, and the hybrid hasn't tested any other charge. The valence-band top is the perfect cell's highest level, moved by r²SCAN's step from its k-point to the true top, and the gap of 4.5 eV is DD-RSH-CAM's by our DFT code. DD-RSH-CAM's share of exact exchange falls from 100% at short range to 21% at long range, which is the inverse of the crystal's electronic permittivity, and is half way between at 0.3 Å.", "As the Fermi level rises through the gap, the defect's charge seems to go from +1 to 0, then −1. (+1/0) lies 1.01 eV above the valence-band top and 3.51 eV below the conduction-band bottom. (0/−1) lies 3.27 eV above the valence-band top and 1.26 eV below the conduction-band bottom.", "Counting from the valence-band top, the study from r²SCAN's energies, in HSE06's gap of 3.8 eV, has (+1/0) at 0.81 eV; (0/−1) at 2.47 eV. That puts (+1/0) 2.99 eV and (0/−1) 1.33 eV below HSE06's conduction-band bottom.", "At a charge of +1, it has 4 N at 1.48 to 1.60 Å, where Ge had 4 N at 1.84 Å. At a charge of 0, with one unpaired electron and 56% of the atoms' spin on one N, it has 3 N at 1.40 to 1.43 Å, where Ge had 4 N at 1.84 Å (of which 1 N is now 2.47 Å away), and lies 0.6 Å off the site. At a charge of −1, it has 3 N at 1.38 to 1.45 Å, where Ge had 4 N at 1.84 Å (of which 1 N is now 2.54 Å away), and lies 0.6 Å off the site.", "At a charge of 0, DD-RSH-CAM leaves a force of 0.9 eV/Å, net of any in the perfect cell, on an atom, so that state might gain up to some tenths of an eV by relaxing.", "The study in r²SCAN has these doubts, which the hybrid hasn't tested. A separate search, for the crystal's doping limits, found this defect lower, with a formation energy at the valence-band top of 5.36 eV at a charge of +2, 6.11 eV at +1, 12.74 eV at −2, 16.30 eV at −3, 19.86 eV at −4 and 24.37 eV at −5, though perhaps on another site. So a stable charge or a level may be missing or wrong here."]}, "run_times": {"this_property": ["Our DFT code, r²SCAN DFPT permittivity and Born charges with their ground state (28 atoms, 80 k-points, further k-points of its own for the field's response): 53 s on 16 vCPUs (AMD EPYC).", "Our DFT code, RPA@r²SCAN dielectric matrix at one q-point with its ground state (28 atoms, 2 k-points, 1,448 empty bands, 150 eV screening cutoff): 38 s on 16 vCPUs (AMD EPYC).", "Our DFT code, DD-RSH-CAM single point (28 atoms, 36 k-points): 85 s on 16 vCPUs (AMD EPYC).", "Our DFT code, DD-RSH-CAM's screened stand-in single point with band energies (28 atoms, 36 k-points, bands at 1 k-point): 2.9 min on 16 vCPUs (AMD EPYC).", "Our DFT code, r²SCAN single point (28 atoms, 36 k-points): 20 s on 4 vCPUs (AMD EPYC).", "Our DFT code, HSE06 single point with band energies (28 atoms, 36 k-points, bands at 1 k-point): 1.8 min on 16 vCPUs (AMD EPYC).", "Our DFT code, r²SCAN single point with band energies (28 atoms, 80 k-points, bands at 4 k-points): 23 s on 4 vCPUs (AMD EPYC).", "Our DFT code, r²SCAN DFPT Γ-point phonons, permittivity and Born charges with their ground state (28 atoms, 80 k-points, further k-points of its own for the field's response): 2.8 min on 16 vCPUs (AMD EPYC).", "pydefect, finite-size charge corrections, 13 runs: 2 to 3 s each on 4 vCPUs (AMD EPYC), summing to 30 s.", "Its runs, timed or not, include those on the perfect crystal, and the semilocal search for the defect's structures."]}}